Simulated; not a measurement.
{"series": "Ions by the loss of Cl from SnClX, in the gas", "what_changes": "the ligand X", "about": "These values are gathered from the members' own records, and the series may have further members that aren't given here. A pair of members is compared in the methods that have both. The methods disagree on it if two put it in opposite orders, each by more than any stated margin, and it's otherwise too close to tell if one is within that margin. Signs are counted likewise. A percentage is null where the mean size is within the margin. Agreement between methods doesn't show that they're right.", "quantities": [{"quantity": "the threshold at 0 K of dissociative attachment, with the electron on what is lost, in eV", "methods_and_checks": ["A threshold is the least energy that an electron has to bring for the parts at rest, with no barrier or resonance calculated, and a negative one means that the step gives out energy. Single points in PySCF, in a triple-zeta basis with diffuse functions (quadruple zeta for CCSD(T)), on ωB97X-D3(BJ) structures, with a shared spin–orbit shift and, unless the value is vertical, zero-point energy. A member may never have been made. Each ion has the lowest form that any start reached. Other isomers weren't searched for, and may lie lower. Thresholds of attachment aren't checked against measurements."], "members": [{"member": "e⁻ + SnHCl → SnH + Cl⁻ (X = H)", "ωB97M-V": 0.26, "PBE0-D3(BJ)": 0.32, "r²SCAN-D4": 0.31, "B2GP-PLYP-D3(BJ)": 0.32, "CCSD(T)": 0.28}, {"member": "e⁻ + SnMeCl → SnMe + Cl⁻ (X = Me)", "ωB97M-V": 0.41, "PBE0-D3(BJ)": 0.46, "r²SCAN-D4": 0.45, "B2GP-PLYP-D3(BJ)": 0.46, "CCSD(T)": 0.44}, {"member": "e⁻ + SnEtCl → SnEt + Cl⁻ (X = Et)", "ωB97M-V": 0.41, "PBE0-D3(BJ)": 0.46, "r²SCAN-D4": 0.45, "B2GP-PLYP-D3(BJ)": 0.47, "CCSD(T)": 0.44}, {"member": "e⁻ + SnFCl → SnF + Cl⁻ (X = F)", "ωB97M-V": 0.44, "PBE0-D3(BJ)": 0.51, "r²SCAN-D4": 0.52, "B2GP-PLYP-D3(BJ)": 0.51, "CCSD(T)": 0.5}, {"member": "e⁻ + SnCl2 → SnCl + Cl⁻ (X = Cl)", "ωB97M-V": 0.33, "PBE0-D3(BJ)": 0.4, "r²SCAN-D4": 0.4, "B2GP-PLYP-D3(BJ)": 0.4, "CCSD(T)": 0.37}, {"member": "e⁻ + SnClBr → SnBr + Cl⁻ (X = Br)", "ωB97M-V": 0.29, "PBE0-D3(BJ)": 0.36, "r²SCAN-D4": 0.36, "B2GP-PLYP-D3(BJ)": 0.36, "CCSD(T)": 0.33}, {"member": "e⁻ + SnClI → SnI + Cl⁻ (X = I)", "ωB97M-V": 0.22, "PBE0-D3(BJ)": 0.29, "r²SCAN-D4": 0.29, "B2GP-PLYP-D3(BJ)": 0.29, "CCSD(T)": 0.26}, {"member": "e⁻ + SnCl(NH2) → Sn(NH2) + Cl⁻ (X = NH2, amido)", "ωB97M-V": 0.52, "PBE0-D3(BJ)": 0.57, "r²SCAN-D4": 0.56, "B2GP-PLYP-D3(BJ)": 0.57, "CCSD(T)": 0.55}, {"member": "e⁻ + SnCl(NMe2) → Sn(NMe2) + Cl⁻ (X = NMe2, dimethylamido)", "ωB97M-V": 0.55, "PBE0-D3(BJ)": 0.59, "r²SCAN-D4": 0.58, "B2GP-PLYP-D3(BJ)": 0.6, "CCSD(T)": 0.58}, {"member": "e⁻ + SnCl(OH) → Sn(OH) + Cl⁻ (X = OH, hydroxo)", "ωB97M-V": 0.57, "PBE0-D3(BJ)": 0.62, "r²SCAN-D4": 0.62, "B2GP-PLYP-D3(BJ)": 0.62, "CCSD(T)": 0.6}, {"member": "e⁻ + SnCl(OMe) → Sn(OMe) + Cl⁻ (X = OMe, methoxo)", "ωB97M-V": 0.6, "PBE0-D3(BJ)": 0.64, "r²SCAN-D4": 0.64, "B2GP-PLYP-D3(BJ)": 0.66, "CCSD(T)": 0.64}, {"member": "e⁻ + SnCl(OEt) → Sn(OEt) + Cl⁻ (X = OEt, ethoxo)", "ωB97M-V": 0.6, "PBE0-D3(BJ)": 0.64, "r²SCAN-D4": 0.64, "B2GP-PLYP-D3(BJ)": 0.66, "CCSD(T)": 0.64}], "agreement": {"margin": 0.05, "all methods": {"on_each_member's_sign": {"agree": 12, "disagree": 0}, "on_each_pair's_order": {"agree": 49, "disagree": 0, "too_close_to_tell": 17}}, "PBE0-D3(BJ) against ωB97M-V": {"on_each_member's_sign": {"agree": 12, "disagree": 0}, "on_each_pair's_order": {"agree": 52, "disagree": 0, "too_close_to_tell": 14}, "mean_difference": 0.055, "mean_absolute_difference_as_percent_of_the_mean_size": 12.7, "mean_absolute_difference_in_changes_between_members_as_percent_of_their_mean_size": 8.8}, "r²SCAN-D4 against ωB97M-V": {"on_each_member's_sign": {"agree": 12, "disagree": 0}, "on_each_pair's_order": {"agree": 49, "disagree": 0, "too_close_to_tell": 17}, "mean_difference": 0.0517, "mean_absolute_difference_as_percent_of_the_mean_size": 11.9, "mean_absolute_difference_in_changes_between_members_as_percent_of_their_mean_size": 11.4}, "B2GP-PLYP-D3(BJ) against ωB97M-V": {"on_each_member's_sign": {"agree": 12, "disagree": 0}, "on_each_pair's_order": {"agree": 52, "disagree": 0, "too_close_to_tell": 14}, "mean_difference": 0.06, "mean_absolute_difference_as_percent_of_the_mean_size": 13.8, "mean_absolute_difference_in_changes_between_members_as_percent_of_their_mean_size": 6.0}, "CCSD(T) against ωB97M-V": {"on_each_member's_sign": {"agree": 12, "disagree": 0}, "on_each_pair's_order": {"agree": 51, "disagree": 0, "too_close_to_tell": 15}, "mean_difference": 0.0358, "mean_absolute_difference_as_percent_of_the_mean_size": 8.3, "mean_absolute_difference_in_changes_between_members_as_percent_of_their_mean_size": 6.5}}}, {"quantity": "the threshold at 0 K of dissociative ionisation, in eV", "methods_and_checks": ["A threshold is the least energy that an electron has to bring for the parts at rest, with no barrier or resonance calculated, and a negative one means that the step gives out energy. Single points in PySCF, in a triple-zeta basis with diffuse functions (quadruple zeta for CCSD(T)), on ωB97X-D3(BJ) structures, with a shared spin–orbit shift and, unless the value is vertical, zero-point energy. A member may never have been made. Each ion has the lowest form that any start reached. Other isomers weren't searched for, and may lie lower. The check that follows covers only the members that are marked as within it. On 16 measured thresholds of dissociative ionisation (of halomethanes, three hydrides and three carbonyls), ωB97M-V is off by a mean of 0.25 eV (2.1%), which passes the limit of 3% that was set beforehand, as do its trends."], "members": [{"member": "e⁻ + SnHCl → SnH⁺ + Cl + 2 e⁻ (X = H)", "ωB97M-V": 11.11, "PBE0-D3(BJ)": 11.2, "r²SCAN-D4": 11.35, "B2GP-PLYP-D3(BJ)": 11.09, "CCSD(T)": 11.11}, {"member": "e⁻ + SnMeCl → SnMe⁺ + Cl + 2 e⁻ (X = Me)", "ωB97M-V": 10.72, "PBE0-D3(BJ)": 10.76, "r²SCAN-D4": 10.9, "B2GP-PLYP-D3(BJ)": 10.7, "CCSD(T)": 10.74}, {"member": "e⁻ + SnEtCl → SnEt⁺ + Cl + 2 e⁻ (X = Et)", "ωB97M-V": 10.65, "PBE0-D3(BJ)": 10.68, "r²SCAN-D4": 10.81, "B2GP-PLYP-D3(BJ)": 10.62, "CCSD(T)": 10.67}, {"member": "e⁻ + SnFCl → SnF⁺ + Cl + 2 e⁻ (X = F)", "ωB97M-V": 11.26, "PBE0-D3(BJ)": 11.31, "r²SCAN-D4": 11.43, "B2GP-PLYP-D3(BJ)": 11.23, "CCSD(T)": 11.26}, {"member": "e⁻ + SnCl2 → SnCl⁺ + Cl + 2 e⁻ (X = Cl)", "ωB97M-V": 11.07, "PBE0-D3(BJ)": 11.11, "r²SCAN-D4": 11.21, "B2GP-PLYP-D3(BJ)": 11.03, "CCSD(T)": 11.06}, {"member": "e⁻ + SnClBr → SnBr⁺ + Cl + 2 e⁻ (X = Br)", "ωB97M-V": 10.97, "PBE0-D3(BJ)": 10.99, "r²SCAN-D4": 11.09, "B2GP-PLYP-D3(BJ)": 10.91, "CCSD(T)": 10.95}, {"member": "e⁻ + SnClI → SnI⁺ + Cl + 2 e⁻ (X = I)", "ωB97M-V": 10.84, "PBE0-D3(BJ)": 10.83, "r²SCAN-D4": 10.92, "B2GP-PLYP-D3(BJ)": 10.74, "CCSD(T)": 10.76}, {"member": "e⁻ + SnCl(NH2) → Sn(NH2)⁺ + Cl + 2 e⁻ (X = NH2, amido)", "ωB97M-V": 10.69, "PBE0-D3(BJ)": 10.72, "r²SCAN-D4": 10.84, "B2GP-PLYP-D3(BJ)": 10.64, "CCSD(T)": 10.68}, {"member": "e⁻ + SnCl(NMe2) → Sn(NMe2)⁺ + Cl + 2 e⁻ (X = NMe2, dimethylamido)", "ωB97M-V": 10.46, "PBE0-D3(BJ)": 10.46, "r²SCAN-D4": 10.56, "B2GP-PLYP-D3(BJ)": 10.36, "CCSD(T)": 10.41}, {"member": "e⁻ + SnCl(OH) → Sn(OH)⁺ + Cl + 2 e⁻ (X = OH, hydroxo)", "ωB97M-V": 10.83, "PBE0-D3(BJ)": 10.88, "r²SCAN-D4": 10.99, "B2GP-PLYP-D3(BJ)": 10.79, "CCSD(T)": 10.84}, {"member": "e⁻ + SnCl(OMe) → Sn(OMe)⁺ + Cl + 2 e⁻ (X = OMe, methoxo)", "ωB97M-V": 10.6, "PBE0-D3(BJ)": 10.62, "r²SCAN-D4": 10.69, "B2GP-PLYP-D3(BJ)": 10.51, "CCSD(T)": 10.58}, {"member": "e⁻ + SnCl(OEt) → Sn(OEt)⁺ + Cl + 2 e⁻ (X = OEt, ethoxo)", "ωB97M-V": 10.54, "PBE0-D3(BJ)": 10.54, "r²SCAN-D4": 10.61, "B2GP-PLYP-D3(BJ)": 10.44, "CCSD(T)": 10.52}], "agreement": {"margin": 0.05, "all methods": {"on_each_member's_sign": {"agree": 12, "disagree": 0}, "on_each_pair's_order": {"agree": 59, "disagree": 0, "too_close_to_tell": 7}}, "PBE0-D3(BJ) against ωB97M-V": {"on_each_member's_sign": {"agree": 12, "disagree": 0}, "on_each_pair's_order": {"agree": 61, "disagree": 0, "too_close_to_tell": 5}, "mean_difference": 0.03, "mean_absolute_difference_as_percent_of_the_mean_size": 0.3, "mean_absolute_difference_in_changes_between_members_as_percent_of_their_mean_size": 10.6}, "r²SCAN-D4 against ωB97M-V": {"on_each_member's_sign": {"agree": 12, "disagree": 0}, "on_each_pair's_order": {"agree": 59, "disagree": 0, "too_close_to_tell": 7}, "mean_difference": 0.138, "mean_absolute_difference_as_percent_of_the_mean_size": 1.3, "mean_absolute_difference_in_changes_between_members_as_percent_of_their_mean_size": 19.4}, "B2GP-PLYP-D3(BJ) against ωB97M-V": {"on_each_member's_sign": {"agree": 12, "disagree": 0}, "on_each_pair's_order": {"agree": 60, "disagree": 0, "too_close_to_tell": 6}, "mean_difference": -0.0567, "mean_absolute_difference_as_percent_of_the_mean_size": 0.5, "mean_absolute_difference_in_changes_between_members_as_percent_of_their_mean_size": 12.7}, "CCSD(T) against ωB97M-V": {"on_each_member's_sign": {"agree": 12, "disagree": 0}, "on_each_pair's_order": {"agree": 60, "disagree": 0, "too_close_to_tell": 6}, "mean_difference": -0.0133, "mean_absolute_difference_as_percent_of_the_mean_size": 0.2, "mean_absolute_difference_in_changes_between_members_as_percent_of_their_mean_size": 10.8}}}, {"quantity": "the threshold at 0 K of dissociative attachment, with the electron on what remains, in eV", "methods_and_checks": ["A threshold is the least energy that an electron has to bring for the parts at rest, with no barrier or resonance calculated, and a negative one means that the step gives out energy. Single points in PySCF, in a triple-zeta basis with diffuse functions (quadruple zeta for CCSD(T)), on ωB97X-D3(BJ) structures, with a shared spin–orbit shift and, unless the value is vertical, zero-point energy. A member may never have been made. Each ion has the lowest form that any start reached. Other isomers weren't searched for, and may lie lower. Thresholds of attachment aren't checked against measurements."], "members": [{"member": "e⁻ + SnHCl → SnH⁻ + Cl (X = H)", "ωB97M-V": 2.76, "PBE0-D3(BJ)": 2.63, "r²SCAN-D4": 2.56, "B2GP-PLYP-D3(BJ)": 2.74, "CCSD(T)": 2.63}, {"member": "e⁻ + SnMeCl → SnMe⁻ + Cl (X = Me)", "ωB97M-V": 3.17, "PBE0-D3(BJ)": 3.04, "r²SCAN-D4": 2.98, "B2GP-PLYP-D3(BJ)": 3.13, "CCSD(T)": 3.04}, {"member": "e⁻ + SnEtCl → SnEt⁻ + Cl (X = Et)", "ωB97M-V": 3.12, "PBE0-D3(BJ)": 2.99, "r²SCAN-D4": 2.92, "B2GP-PLYP-D3(BJ)": 3.09, "CCSD(T)": 2.98}, {"member": "e⁻ + SnFCl → SnF⁻ + Cl (X = F)", "ωB97M-V": 2.98, "PBE0-D3(BJ)": 2.87, "r²SCAN-D4": 2.87, "B2GP-PLYP-D3(BJ)": 2.97, "CCSD(T)": 2.9}, {"member": "e⁻ + SnCl2 → SnCl⁻ + Cl (X = Cl)", "ωB97M-V": 2.61, "PBE0-D3(BJ)": 2.54, "r²SCAN-D4": 2.52, "B2GP-PLYP-D3(BJ)": 2.6, "CCSD(T)": 2.53}, {"member": "e⁻ + SnClBr → SnBr⁻ + Cl (X = Br)", "ωB97M-V": 2.5, "PBE0-D3(BJ)": 2.44, "r²SCAN-D4": 2.43, "B2GP-PLYP-D3(BJ)": 2.51, "CCSD(T)": 2.42}, {"member": "e⁻ + SnClI → SnI⁻ + Cl (X = I)", "ωB97M-V": 2.33, "PBE0-D3(BJ)": 2.29, "r²SCAN-D4": 2.27, "B2GP-PLYP-D3(BJ)": 2.36, "CCSD(T)": 2.26}, {"member": "e⁻ + SnCl(NH2) → Sn(NH2)⁻ + Cl (X = NH2, amido)", "ωB97M-V": 3.59, "PBE0-D3(BJ)": 3.46, "r²SCAN-D4": 3.45, "B2GP-PLYP-D3(BJ)": 3.57, "CCSD(T)": 3.48}, {"member": "e⁻ + SnCl(NMe2) → Sn(NMe2)⁻ + Cl (X = NMe2, dimethylamido)", "ωB97M-V": 3.51, "PBE0-D3(BJ)": 3.4, "r²SCAN-D4": 3.39, "B2GP-PLYP-D3(BJ)": 3.53, "CCSD(T)": 3.44}, {"member": "e⁻ + SnCl(OH) → Sn(OH)⁻ + Cl (X = OH, hydroxo)", "ωB97M-V": 3.36, "PBE0-D3(BJ)": 3.24, "r²SCAN-D4": 3.23, "B2GP-PLYP-D3(BJ)": 3.34, "CCSD(T)": 3.26}, {"member": "e⁻ + SnCl(OMe) → Sn(OMe)⁻ + Cl (X = OMe, methoxo)", "ωB97M-V": 3.29, "PBE0-D3(BJ)": 3.17, "r²SCAN-D4": 3.15, "B2GP-PLYP-D3(BJ)": 3.29, "CCSD(T)": 3.2}, {"member": "e⁻ + SnCl(OEt) → Sn(OEt)⁻ + Cl (X = OEt, ethoxo)", "ωB97M-V": 3.28, "PBE0-D3(BJ)": 3.15, "r²SCAN-D4": 3.13, "B2GP-PLYP-D3(BJ)": 3.27, "CCSD(T)": 3.19}], "agreement": {"margin": 0.05, "all methods": {"on_each_member's_sign": {"agree": 12, "disagree": 0}, "on_each_pair's_order": {"agree": 60, "disagree": 0, "too_close_to_tell": 6}}, "PBE0-D3(BJ) against ωB97M-V": {"on_each_member's_sign": {"agree": 12, "disagree": 0}, "on_each_pair's_order": {"agree": 64, "disagree": 0, "too_close_to_tell": 2}, "mean_difference": -0.107, "mean_absolute_difference_as_percent_of_the_mean_size": 3.5, "mean_absolute_difference_in_changes_between_members_as_percent_of_their_mean_size": 6.9}, "r²SCAN-D4 against ωB97M-V": {"on_each_member's_sign": {"agree": 12, "disagree": 0}, "on_each_pair's_order": {"agree": 62, "disagree": 0, "too_close_to_tell": 4}, "mean_difference": -0.133, "mean_absolute_difference_as_percent_of_the_mean_size": 4.4, "mean_absolute_difference_in_changes_between_members_as_percent_of_their_mean_size": 11.6}, "B2GP-PLYP-D3(BJ) against ωB97M-V": {"on_each_member's_sign": {"agree": 12, "disagree": 0}, "on_each_pair's_order": {"agree": 62, "disagree": 0, "too_close_to_tell": 4}, "mean_difference": -0.00833, "mean_absolute_difference_as_percent_of_the_mean_size": 0.6, "mean_absolute_difference_in_changes_between_members_as_percent_of_their_mean_size": 4.9}, "CCSD(T) against ωB97M-V": {"on_each_member's_sign": {"agree": 12, "disagree": 0}, "on_each_pair's_order": {"agree": 63, "disagree": 0, "too_close_to_tell": 3}, "mean_difference": -0.0975, "mean_absolute_difference_as_percent_of_the_mean_size": 3.2, "mean_absolute_difference_in_changes_between_members_as_percent_of_their_mean_size": 5.9}}}]}